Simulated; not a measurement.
{"formula": "VPd12Zn3", "space_group": "P4/mmm", "property": "altermagnetism and spin splitting", "method": {"name": "r²SCAN", "program": "dft", "known_error": "Its classing of a given order agreed with a second analysis for all 137 antiferromagnets in our tests, so it is as sure as the calculated order and structure."}, "notes": ["In the calculated order, spins are opposed in all of the V–V pairs at 3.86 Å and in none at 5.46 Å. The real crystal's pattern can be another.", "The remaining notes are on the crystal's structure and ground state.", "r²SCAN can give a metal moments that are too large, or that the real one lacks, and can choose the wrong order."], "structure": {"cell": {"a": 3.858, "c": 15.597}, "sites": [["V", "1a", 0, 0, 0], ["Pd", "1c", 0.5, 0.5, 0], ["Pd", "1d", 0.5, 0.5, 0.5], ["Pd", "2h", 0.5, 0.5, 0.2481], ["Pd", "4i", 0, 0.5, 0.1224], ["Pd", "4i", 0, 0.5, 0.3748], ["Zn", "1b", 0, 0, 0.5], ["Zn", "2g", 0, 0, 0.252]], "relaxed_in": "r²SCAN", "starting_structure": "a calculated one from the Alexandria database"}, "values": {"is_altermagnet": false, "largest_spin_moment_within_a_sphere_μB": 1.49}, "ground_state": {"method": "r²SCAN", "program": "dft", "energy_above_hull_meV_per_atom": 37, "magnetic_order": "antiferromagnetic"}, "notes_on_the_results": {"notes": ["It isn't an altermagnet, since a translation takes one spin's atoms to the other's, which makes the two spins' bands the same at every k-point. None of the orders that were searched is one."]}}